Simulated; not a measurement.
{"material": "monolayer SnO on Co(0001)", "family": "contacts to monolayer semiconductors", "design": {"channel": "SnO", "contact": "Co", "face": null}, "system": "monolayer SnO on Co(0001)", "channel": "SnO", "contact": "Co", "contact_structure": "hcp", "contact_face": "(0001)", "method": "One unstrained sheet on a slab of the contact, relaxed in r²SCAN+rVV10 by our DFT code, with 0.1 eV of Gaussian smearing, from a structure that the learned potential PET-MAD had chosen and relaxed. The free sheet's HSE06 band edges, with spin–orbit shifts from r²SCAN in VASP, are placed by the electrostatic potential at the sheet's innermost atoms. The values are the cells' weighted mean.", "check_against_measurements": {"summary": "Against published spectra of 18 monolayers on clean conductors (such as those of Bruix et al.), hole barriers were 0.20 eV off (root mean square, and 0.64 at worst), and the change from one channel to another 0.13 eV off, while three monolayer transistors' electron barriers (Xing et al. and Liu et al.) were 0.16 to 0.63 eV under the calculated ones. The change from one contact to another is much less sure: in those spectra it was 0.23 eV off, no better than predicting no change (0.20), and in devices, mostly of thicker flakes that were calculated as one sheet, it was 0.34 eV off against 0.42, a gain that rests on one laboratory's series, with only 5 of 14 large calculated changes measured at half their size or more. One more measured contact gave no result, as its relaxation didn't settle. A later comparison, with one spectrum each of MoSSe, WSSe, PtTe₂, phosphorene, arsenene and PbI₂ (such as that of Sakano et al.), was worse: their hole barriers were 0.38 eV off (0.73 for phosphorene), and a change of channel 0.41 eV, against 0.73 for predicting none. Beyond those, only the dichalcogenides of Mo and W, PtSe₂, InSe and GaSe were compared. The other properties, the metallic compounds and most of the other contacts weren't.", "properties": {"electron barrier": {"bar": "missed, with an error of 0.23 eV in a change of contact in spectra, against 0.20 for predicting no change, though it met the bar in devices and, over all the spectra, for a change of channel", "least_change_taken_as_resolved": "0.45 eV"}, "hole barrier": {"bar": "missed, with an error of 0.23 eV in a change of contact in spectra, against 0.20 for predicting no change, though it met the bar in devices and, over all the spectra, for a change of channel", "least_change_taken_as_resolved": "0.45 eV"}}, "failed": {"a barrier's change between two contacts, against spectra": "an error in a change of 0.23 eV, against a bar of 0.40 and 0.20 for predicting no change, though it beat that against devices"}}, "limits": "This is an ideal, clean and static contact to an undoped sheet, unlike a metal that is evaporated straight onto one. The free sheet's edges are moved rigidly, which leaves out the contact's screening of the gap and the mixing of their states. Barriers read from transistors can be far lower. Only pure Fe, Co and Ni have spin, and no charge density wave is looked for, though a contact's free top layer can relax into one. The sheet can shift one thin slab's work function by up to about 0.3 eV.", "caution": "Some of these results are doubtful; see the notes after them.", "definitions": "The electron barrier is the sheet's conduction edge less the Fermi level, and the hole barrier the Fermi level less its valence edge. The spacing is between the two facing planes of atoms. The work of separation parts the two without letting either relax.", "free_sheet": {"structure": "litharge type", "lattice_A": [3.755, 3.755], "ionisation_energy_eV": 6.131, "electron_affinity_eV": 2.143}, "values": {"electron_barrier_eV": 1.562, "hole_barrier_eV": 2.426, "work_function_of_slab_underside_eV": 5.008, "vacuum_level_change_on_adding_sheet_eV": -1.235, "rigid_work_of_separation_J_per_m2": 1.551, "spacing_between_outer_planes_A": 2.326}, "cells": [{"contact_thickness": "5 planes", "contact_strains": [0.0161, 0.0056], "area_A2": 112.79, "weight": 0.5, "values": {"electron_barrier_eV": 1.579, "hole_barrier_eV": 2.409, "work_function_of_slab_underside_eV": 5.004, "vacuum_level_change_on_adding_sheet_eV": -1.213, "rigid_work_of_separation_J_per_m2": 1.56, "spacing_between_outer_planes_A": 2.325}, "largest_force_eV_per_A": 0.034, "structure_from_learned_potential": {"cell_A": [[-7.51, 0.0, 0.0], [-3.755, -15.019, 0.0], [0.0, 0.0, 26.2]], "symbols": ["Sn", "Sn", "O", "O", "Sn", "Sn", "O", "O", "Sn", "Sn", "O", "O", "Sn", "Sn", "O", "O", "Sn", "Sn", "O", "O", "Sn", "Sn", "O", "O", "Sn", "Sn", "O", "O", "Sn", "Sn", "O", "O", "Co", "Co", "Co", "Co", "Co", "Co", "Co", "Co", "Co", "Co", "Co", "Co", "Co", "Co", "Co", "Co", "Co", "Co", "Co", "Co", "Co", "Co", "Co", "Co", "Co", "Co", "Co", "Co", "Co", "Co", "Co", "Co", "Co", "Co", "Co", "Co", "Co", "Co", "Co", "Co", "Co", "Co", "Co", "Co", "Co", "Co", "Co", "Co", "Co", "Co", "Co", "Co", "Co", "Co", "Co", "Co", "Co", "Co", "Co", "Co", "Co", "Co", "Co", "Co", "Co", "Co", "Co", "Co", "Co", "Co", "Co", "Co", "Co", "Co", "Co", "Co", "Co", "Co", "Co", "Co", "Co", "Co", "Co", "Co", "Co", "Co", "Co", "Co", "Co", "Co", "Co", "Co", "Co", "Co", "Co", "Co", "Co", "Co", "Co", "Co", "Co", "Co", "Co", "Co", "Co"], "positions_A": [[-8.171, -13.136, 19.198], [-6.255, -11.298, 16.897], [-8.133, -11.274, 18.008], [-6.254, -13.146, 18.054], [-8.15, -9.38, 19.172], [-6.257, -7.554, 16.825], [-8.131, -7.511, 17.979], [-6.255, -9.385, 18.017], [-8.114, -5.645, 19.172], [-6.257, -3.774, 16.806], [-8.129, -3.751, 18.007], [-6.255, -5.631, 17.986], [-4.336, -13.134, 19.2], [-2.5, -11.251, 16.803], [-4.376, -11.274, 18.009], [-2.5, -13.143, 17.975], [-4.358, -9.379, 19.171], [-2.5, -7.47, 16.82], [-4.379, -7.511, 17.976], [-2.499, -9.39, 17.986], [-4.394, -5.645, 19.17], [-2.497, -3.726, 16.896], [-4.38, -3.752, 18.002], [-2.499, -5.637, 18.016], [-4.416, -1.893, 19.198], [-2.497, -0.003, 16.946], [-4.384, -0.005, 18.036], [-2.499, -1.883, 18.054], [-0.581, -1.892, 19.2], [1.254, -0.004, 16.814], [-0.614, -0.004, 18.04], [1.255, -1.883, 17.977], [-2.504, -8.611, 14.62], [-3.764, -10.742, 14.629], [-5.009, -12.877, 14.632], [-0.016, -0.015, 14.63], [-1.256, -2.155, 14.633], [-2.505, -4.311, 14.595], [-3.751, -6.446, 14.639], [-5.004, -8.59, 14.638], [-6.257, -10.721, 14.594], [-7.502, -12.875, 14.633], [-2.504, -0.007, 14.6], [-3.746, -2.153, 14.633], [-4.991, -4.301, 14.629], [-6.256, -6.42, 14.62], [-7.508, -8.589, 14.64], [-8.749, -10.741, 14.628], [-10.012, -12.889, 14.654], [-4.988, -0.013, 14.628], [-6.256, -2.146, 14.654], [-7.523, -4.302, 14.631], [-8.762, -6.446, 14.638], [-3.755, -9.298, 12.741], [-5.006, -11.443, 12.741], [-6.258, -13.589, 12.741], [-1.252, -0.715, 12.741], [-2.503, -2.861, 12.741], [-3.755, -5.006, 12.741], [-5.006, -7.152, 12.741], [-6.258, -9.298, 12.741], [-7.51, -11.443, 12.741], [-8.761, -13.589, 12.741], [-3.755, -0.715, 12.741], [-5.006, -2.861, 12.741], [-6.258, -5.006, 12.741], [-7.51, -7.152, 12.741], [-8.761, -9.298, 12.741], [-10.013, -11.443, 12.741], [-3.755, -13.589, 12.741], [-6.258, -0.715, 12.741], [-7.51, -2.861, 12.741], [-8.761, -5.006, 12.741], [-2.503, -7.152, 12.741], [-2.503, -8.583, 10.805], [-3.755, -10.728, 10.805], [-5.006, -12.874, 10.805], [0.0, 0.0, 10.805], [-1.252, -2.146, 10.805], [-2.503, -4.291, 10.805], [-3.755, -6.437, 10.805], [-5.006, -8.583, 10.805], [-6.258, -10.728, 10.805], [-7.51, -12.874, 10.805], [-2.503, 0.0, 10.805], [-3.755, -2.146, 10.805], [-5.006, -4.291, 10.805], [-6.258, -6.437, 10.805], [-7.51, -8.583, 10.805], [-8.761, -10.728, 10.805], [-10.013, -12.874, 10.805], [-5.006, 0.0, 10.805], [-6.258, -2.146, 10.805], [-7.51, -4.291, 10.805], [-8.761, -6.437, 10.805], [-3.755, -9.298, 8.869], [-5.006, -11.443, 8.869], [-6.258, -13.589, 8.869], [-1.252, -0.715, 8.869], [-2.503, -2.861, 8.869], [-3.755, -5.006, 8.869], [-5.006, -7.152, 8.869], [-6.258, -9.298, 8.869], [-7.51, -11.443, 8.869], [-8.761, -13.589, 8.869], [-3.755, -0.715, 8.869], [-5.006, -2.861, 8.869], [-6.258, -5.006, 8.869], [-7.51, -7.152, 8.869], [-8.761, -9.298, 8.869], [-10.013, -11.443, 8.869], [-3.755, -13.589, 8.869], [-6.258, -0.715, 8.869], [-7.51, -2.861, 8.869], [-8.761, -5.006, 8.869], [-2.503, -7.152, 8.869], [-2.503, -8.583, 7.0], [-3.755, -10.728, 7.0], [-5.006, -12.874, 7.0], [0.0, 0.0, 7.0], [-1.252, -2.146, 7.0], [-2.503, -4.291, 7.0], [-3.755, -6.437, 7.0], [-5.006, -8.583, 7.0], [-6.258, -10.728, 7.0], [-7.51, -12.874, 7.0], [-2.503, 0.0, 7.0], [-3.755, -2.146, 7.0], [-5.006, -4.291, 7.0], [-6.258, -6.437, 7.0], [-7.51, -8.583, 7.0], [-8.761, -10.728, 7.0], [-10.013, -12.874, 7.0], [-5.006, 0.0, 7.0], [-6.258, -2.146, 7.0], [-7.51, -4.291, 7.0], [-8.761, -6.437, 7.0]]}, "structure_after_dft": {"cell_A": [[-7.51, 0.0, 0.0], [-3.755, -15.019, 0.0], [0.0, 0.0, 26.2]], "symbols": ["Sn", "Sn", "O", "O", "Sn", "Sn", "O", "O", "Sn", "Sn", "O", "O", "Sn", "Sn", "O", "O", "Sn", "Sn", "O", "O", "Sn", "Sn", "O", "O", "Sn", "Sn", "O", "O", "Sn", "Sn", "O", "O", "Co", "Co", "Co", "Co", "Co", "Co", "Co", "Co", "Co", "Co", "Co", "Co", "Co", "Co", "Co", "Co", "Co", "Co", "Co", "Co", "Co", "Co", "Co", "Co", "Co", "Co", "Co", "Co", "Co", "Co", "Co", "Co", "Co", "Co", "Co", "Co", "Co", "Co", "Co", "Co", "Co", "Co", "Co", "Co", "Co", "Co", "Co", "Co", "Co", "Co", "Co", "Co", "Co", "Co", "Co", "Co", "Co", "Co", "Co", "Co", "Co", "Co", "Co", "Co", "Co", "Co", "Co", "Co", "Co", "Co", "Co", "Co", "Co", "Co", "Co", "Co", "Co", "Co", "Co", "Co", "Co", "Co", "Co", "Co", "Co", "Co", "Co", "Co", "Co", "Co", "Co", "Co", "Co", "Co", "Co", "Co", "Co", "Co", "Co", "Co", "Co", "Co", "Co", "Co", "Co"], "positions_A": [[-8.142, -13.134, 19.386], [-6.255, -11.244, 17.07], [-8.136, -11.253, 18.223], [-6.255, -13.122, 18.202], [-8.132, -9.381, 19.402], [-6.255, -7.526, 17.033], [-8.133, -7.519, 18.206], [-6.255, -9.372, 18.23], [-8.119, -5.645, 19.388], [-6.255, -3.774, 17.01], [-8.129, -3.77, 18.216], [-6.255, -5.646, 18.215], [-4.368, -13.134, 19.386], [-2.5, -11.233, 17.038], [-4.374, -11.252, 18.223], [-2.5, -13.131, 18.209], [-4.378, -9.38, 19.402], [-2.5, -7.524, 17.059], [-4.377, -7.519, 18.205], [-2.5, -9.389, 18.247], [-4.391, -5.646, 19.388], [-2.5, -3.786, 17.072], [-4.38, -3.77, 18.217], [-2.5, -5.662, 18.227], [-4.393, -1.888, 19.376], [-2.5, 0.0, 17.078], [-4.377, 0.004, 18.228], [-2.5, -1.895, 18.198], [-0.607, -1.888, 19.376], [1.255, 0.019, 17.018], [-0.623, 0.004, 18.228], [1.255, -1.882, 18.192], [-2.502, -8.591, 14.757], [-3.756, -10.741, 14.745], [-4.983, -12.892, 14.681], [-0.002, -0.018, 14.74], [-1.233, -2.151, 14.681], [-2.502, -4.291, 14.699], [-3.761, -6.44, 14.709], [-4.993, -8.604, 14.721], [-6.257, -10.745, 14.693], [-7.532, -12.892, 14.681], [-2.502, -0.008, 14.679], [-3.772, -2.151, 14.681], [-5.0, -4.307, 14.738], [-6.258, -6.441, 14.736], [-7.52, -8.604, 14.721], [-8.759, -10.741, 14.744], [-10.012, -12.897, 14.795], [-5.002, -0.018, 14.74], [-6.258, -2.151, 14.782], [-7.514, -4.307, 14.738], [-8.754, -6.44, 14.709], [-3.755, -9.298, 12.766], [-5.006, -11.443, 12.766], [-6.258, -13.589, 12.766], [-1.252, -0.715, 12.766], [-2.503, -2.861, 12.766], [-3.755, -5.006, 12.766], [-5.006, -7.152, 12.766], [-6.258, -9.298, 12.766], [-7.51, -11.443, 12.766], [-8.761, -13.589, 12.766], [-3.755, -0.715, 12.766], [-5.006, -2.861, 12.766], [-6.258, -5.006, 12.766], [-7.51, -7.152, 12.766], [-8.761, -9.298, 12.766], [-10.013, -11.443, 12.766], [-3.755, -13.589, 12.766], [-6.258, -0.715, 12.766], [-7.51, -2.861, 12.766], [-8.761, -5.006, 12.766], [-2.503, -7.152, 12.766], [-2.503, -8.583, 10.758], [-3.755, -10.728, 10.758], [-5.006, -12.874, 10.758], [0.0, 0.0, 10.758], [-1.252, -2.146, 10.758], [-2.503, -4.291, 10.758], [-3.755, -6.437, 10.758], [-5.006, -8.583, 10.758], [-6.258, -10.728, 10.758], [-7.51, -12.874, 10.758], [-2.503, 0.0, 10.758], [-3.755, -2.146, 10.758], [-5.006, -4.291, 10.758], [-6.258, -6.437, 10.758], [-7.51, -8.583, 10.758], [-8.761, -10.728, 10.758], [-10.013, -12.874, 10.758], [-5.006, 0.0, 10.758], [-6.258, -2.146, 10.758], [-7.51, -4.291, 10.758], [-8.761, -6.437, 10.758], [-3.755, -9.298, 8.738], [-5.006, -11.443, 8.738], [-6.258, -13.589, 8.738], [-1.252, -0.715, 8.738], [-2.503, -2.861, 8.738], [-3.755, -5.006, 8.738], [-5.006, -7.152, 8.738], [-6.258, -9.298, 8.738], [-7.51, -11.443, 8.738], [-8.761, -13.589, 8.738], [-3.755, -0.715, 8.738], [-5.006, -2.861, 8.738], [-6.258, -5.006, 8.738], [-7.51, -7.152, 8.738], [-8.761, -9.298, 8.738], [-10.013, -11.443, 8.738], [-3.755, -13.589, 8.738], [-6.258, -0.715, 8.738], [-7.51, -2.861, 8.738], [-8.761, -5.006, 8.738], [-2.503, -7.152, 8.738], [-2.503, -8.583, 6.82], [-3.755, -10.728, 6.82], [-5.006, -12.874, 6.82], [0.0, 0.0, 6.82], [-1.252, -2.146, 6.82], [-2.503, -4.291, 6.82], [-3.755, -6.437, 6.82], [-5.006, -8.583, 6.82], [-6.258, -10.728, 6.82], [-7.51, -12.874, 6.82], [-2.503, 0.0, 6.82], [-3.755, -2.146, 6.82], [-5.006, -4.291, 6.82], [-6.258, -6.437, 6.82], [-7.51, -8.583, 6.82], [-8.761, -10.728, 6.82], [-10.013, -12.874, 6.82], [-5.006, 0.0, 6.82], [-6.258, -2.146, 6.82], [-7.51, -4.291, 6.82], [-8.761, -6.437, 6.82]]}}, {"contact_thickness": "6 planes", "contact_strains": [0.0161, 0.0056], "area_A2": 112.79, "weight": 0.5, "values": {"electron_barrier_eV": 1.545, "hole_barrier_eV": 2.443, "work_function_of_slab_underside_eV": 5.013, "vacuum_level_change_on_adding_sheet_eV": -1.257, "rigid_work_of_separation_J_per_m2": 1.542, "spacing_between_outer_planes_A": 2.327}, "largest_force_eV_per_A": 0.024, "structure_from_learned_potential": {"cell_A": [[-7.51, 0.0, 0.0], [-3.755, -15.019, 0.0], [0.0, 0.0, 28.127]], "symbols": ["Sn", "Sn", "O", "O", "Sn", "Sn", "O", "O", "Sn", "Sn", "O", "O", "Sn", "Sn", "O", "O", "Sn", "Sn", "O", "O", "Sn", "Sn", "O", "O", "Sn", "Sn", "O", "O", "Sn", "Sn", "O", "O", "Co", "Co", "Co", "Co", "Co", "Co", "Co", "Co", "Co", "Co", "Co", "Co", "Co", "Co", "Co", "Co", "Co", "Co", "Co", "Co", "Co", "Co", "Co", "Co", "Co", "Co", "Co", "Co", "Co", "Co", "Co", "Co", "Co", "Co", "Co", "Co", "Co", "Co", "Co", "Co", "Co", "Co", "Co", "Co", "Co", "Co", "Co", "Co", "Co", "Co", "Co", "Co", "Co", "Co", "Co", "Co", "Co", "Co", "Co", "Co", "Co", "Co", "Co", "Co", "Co", "Co", "Co", "Co", "Co", "Co", "Co", "Co", "Co", "Co", "Co", "Co", "Co", "Co", "Co", "Co", "Co", "Co", "Co", "Co", "Co", "Co", "Co", "Co", "Co", "Co", "Co", "Co", "Co", "Co", "Co", "Co", "Co", "Co", "Co", "Co", "Co", "Co", "Co", "Co", "Co", "Co", "Co", "Co", "Co", "Co", "Co", "Co", "Co", "Co", "Co", "Co", "Co", "Co", "Co", "Co", "Co", "Co", "Co", "Co", "Co", "Co"], "positions_A": [[-8.17, -13.136, 21.125], [-6.254, -11.298, 18.824], [-8.132, -11.274, 19.935], [-6.254, -13.145, 19.981], [-8.149, -9.38, 21.098], [-6.256, -7.553, 18.751], [-8.13, -7.51, 19.905], [-6.254, -9.384, 19.943], [-8.113, -5.645, 21.099], [-6.256, -3.774, 18.733], [-8.128, -3.751, 19.934], [-6.255, -5.63, 19.913], [-4.335, -13.134, 21.126], [-2.5, -11.251, 18.729], [-4.375, -11.273, 19.935], [-2.499, -13.143, 19.901], [-4.358, -9.379, 21.097], [-2.499, -7.47, 18.747], [-4.378, -7.511, 19.902], [-2.499, -9.39, 19.912], [-4.393, -5.644, 21.096], [-2.496, -3.726, 18.822], [-4.379, -3.751, 19.928], [-2.498, -5.637, 19.942], [-4.415, -1.893, 21.124], [-2.496, -0.002, 18.872], [-4.384, -0.005, 19.962], [-2.498, -1.882, 19.98], [-0.581, -1.892, 21.127], [1.254, -0.004, 18.74], [-0.614, -0.004, 19.966], [1.255, -1.883, 19.903], [-2.504, -8.611, 16.546], [-3.764, -10.742, 16.555], [-5.009, -12.877, 16.559], [-0.016, -0.014, 16.556], [-1.256, -2.155, 16.56], [-2.505, -4.311, 16.522], [-3.751, -6.446, 16.565], [-5.004, -8.59, 16.564], [-6.257, -10.721, 16.521], [-7.502, -12.875, 16.559], [-2.504, -0.007, 16.526], [-3.746, -2.153, 16.56], [-4.991, -4.3, 16.555], [-6.256, -6.42, 16.546], [-7.508, -8.589, 16.567], [-8.749, -10.741, 16.554], [-10.012, -12.889, 16.58], [-4.988, -0.013, 16.555], [-6.256, -2.146, 16.581], [-7.523, -4.301, 16.558], [-8.762, -6.446, 16.565], [-3.755, -9.298, 14.667], [-5.006, -11.443, 14.667], [-6.258, -13.589, 14.667], [-1.252, -0.715, 14.667], [-2.503, -2.861, 14.667], [-3.755, -5.006, 14.667], [-5.006, -7.152, 14.667], [-6.258, -9.298, 14.667], [-7.51, -11.443, 14.667], [-8.761, -13.589, 14.667], [-3.755, -0.715, 14.667], [-5.006, -2.861, 14.667], [-6.258, -5.006, 14.667], [-7.51, -7.152, 14.667], [-8.761, -9.298, 14.667], [-10.013, -11.443, 14.667], [-3.755, -13.589, 14.667], [-6.258, -0.715, 14.667], [-7.51, -2.861, 14.667], [-8.761, -5.006, 14.667], [-2.503, -7.152, 14.667], [-2.503, -8.583, 12.732], [-3.755, -10.728, 12.732], [-5.006, -12.874, 12.732], [0.0, 0.0, 12.732], [-1.252, -2.146, 12.732], [-2.503, -4.291, 12.732], [-3.755, -6.437, 12.732], [-5.006, -8.583, 12.732], [-6.258, -10.728, 12.732], [-7.51, -12.874, 12.732], [-2.503, 0.0, 12.732], [-3.755, -2.146, 12.732], [-5.006, -4.291, 12.732], [-6.258, -6.437, 12.732], [-7.51, -8.583, 12.732], [-8.761, -10.728, 12.732], [-10.013, -12.874, 12.732], [-5.006, 0.0, 12.732], [-6.258, -2.146, 12.732], [-7.51, -4.291, 12.732], [-8.761, -6.437, 12.732], [-3.755, -9.298, 10.805], [-5.006, -11.443, 10.805], [-6.258, -13.589, 10.805], [-1.252, -0.715, 10.805], [-2.503, -2.861, 10.805], [-3.755, -5.006, 10.805], [-5.006, -7.152, 10.805], [-6.258, -9.298, 10.805], [-7.51, -11.443, 10.805], [-8.761, -13.589, 10.805], [-3.755, -0.715, 10.805], [-5.006, -2.861, 10.805], [-6.258, -5.006, 10.805], [-7.51, -7.152, 10.805], [-8.761, -9.298, 10.805], [-10.013, -11.443, 10.805], [-3.755, -13.589, 10.805], [-6.258, -0.715, 10.805], [-7.51, -2.861, 10.805], [-8.761, -5.006, 10.805], [-2.503, -7.152, 10.805], [-2.503, -8.583, 8.87], [-3.755, -10.728, 8.87], [-5.006, -12.874, 8.87], [0.0, 0.0, 8.87], [-1.252, -2.146, 8.87], [-2.503, -4.291, 8.87], [-3.755, -6.437, 8.87], [-5.006, -8.583, 8.87], [-6.258, -10.728, 8.87], [-7.51, -12.874, 8.87], [-2.503, 0.0, 8.87], [-3.755, -2.146, 8.87], [-5.006, -4.291, 8.87], [-6.258, -6.437, 8.87], [-7.51, -8.583, 8.87], [-8.761, -10.728, 8.87], [-10.013, -12.874, 8.87], [-5.006, 0.0, 8.87], [-6.258, -2.146, 8.87], [-7.51, -4.291, 8.87], [-8.761, -6.437, 8.87], [-3.755, -9.298, 7.0], [-5.006, -11.443, 7.0], [-6.258, -13.589, 7.0], [-1.252, -0.715, 7.0], [-2.503, -2.861, 7.0], [-3.755, -5.006, 7.0], [-5.006, -7.152, 7.0], [-6.258, -9.298, 7.0], [-7.51, -11.443, 7.0], [-8.761, -13.589, 7.0], [-3.755, -0.715, 7.0], [-5.006, -2.861, 7.0], [-6.258, -5.006, 7.0], [-7.51, -7.152, 7.0], [-8.761, -9.298, 7.0], [-10.013, -11.443, 7.0], [-3.755, -13.589, 7.0], [-6.258, -0.715, 7.0], [-7.51, -2.861, 7.0], [-8.761, -5.006, 7.0], [-2.503, -7.152, 7.0]]}, "structure_after_dft": {"cell_A": [[-7.51, 0.0, 0.0], [-3.755, -15.019, 0.0], [0.0, 0.0, 28.127]], "symbols": ["Sn", "Sn", "O", "O", "Sn", "Sn", "O", "O", "Sn", "Sn", "O", "O", "Sn", "Sn", "O", "O", "Sn", "Sn", "O", "O", "Sn", "Sn", "O", "O", "Sn", "Sn", "O", "O", "Sn", "Sn", "O", "O", "Co", "Co", "Co", "Co", "Co", "Co", "Co", "Co", "Co", "Co", "Co", "Co", "Co", "Co", "Co", "Co", "Co", "Co", "Co", "Co", "Co", "Co", "Co", "Co", "Co", "Co", "Co", "Co", "Co", "Co", "Co", "Co", "Co", "Co", "Co", "Co", "Co", "Co", "Co", "Co", "Co", "Co", "Co", "Co", "Co", "Co", "Co", "Co", "Co", "Co", "Co", "Co", "Co", "Co", "Co", "Co", "Co", "Co", "Co", "Co", "Co", "Co", "Co", "Co", "Co", "Co", "Co", "Co", "Co", "Co", "Co", "Co", "Co", "Co", "Co", "Co", "Co", "Co", "Co", "Co", "Co", "Co", "Co", "Co", "Co", "Co", "Co", "Co", "Co", "Co", "Co", "Co", "Co", "Co", "Co", "Co", "Co", "Co", "Co", "Co", "Co", "Co", "Co", "Co", "Co", "Co", "Co", "Co", "Co", "Co", "Co", "Co", "Co", "Co", "Co", "Co", "Co", "Co", "Co", "Co", "Co", "Co", "Co", "Co", "Co", "Co"], "positions_A": [[-8.146, -13.129, 21.344], [-6.253, -11.241, 19.032], [-8.135, -11.247, 20.183], [-6.253, -13.12, 20.172], [-8.13, -9.375, 21.362], [-6.253, -7.521, 18.992], [-8.131, -7.516, 20.163], [-6.253, -9.368, 20.191], [-8.12, -5.645, 21.348], [-6.253, -3.778, 18.974], [-8.127, -3.769, 20.176], [-6.253, -5.645, 20.177], [-4.36, -13.129, 21.344], [-2.498, -11.222, 18.996], [-4.371, -11.247, 20.182], [-2.498, -13.124, 20.149], [-4.376, -9.375, 21.362], [-2.498, -7.52, 19.014], [-4.375, -7.515, 20.164], [-2.498, -9.382, 20.206], [-4.386, -5.645, 21.348], [-2.498, -3.78, 19.032], [-4.378, -3.769, 20.178], [-2.498, -5.659, 20.186], [-4.394, -1.886, 21.337], [-2.498, 0.003, 19.042], [-4.379, 0.006, 20.191], [-2.498, -1.891, 20.168], [-0.602, -1.887, 21.336], [1.257, 0.016, 18.978], [-0.617, 0.006, 20.19], [1.257, -1.884, 20.141], [-2.502, -8.585, 16.706], [-3.749, -10.738, 16.7], [-4.987, -12.888, 16.654], [0.002, -0.015, 16.699], [-1.236, -2.151, 16.655], [-2.502, -4.291, 16.66], [-3.757, -6.436, 16.676], [-4.998, -8.6, 16.684], [-6.257, -10.746, 16.655], [-7.527, -12.888, 16.654], [-2.502, -0.01, 16.644], [-3.768, -2.15, 16.655], [-5.005, -4.304, 16.698], [-6.257, -6.446, 16.684], [-7.517, -8.6, 16.684], [-8.765, -10.737, 16.7], [-10.012, -12.893, 16.712], [-5.006, -0.014, 16.698], [-6.257, -2.155, 16.706], [-7.509, -4.304, 16.698], [-8.757, -6.436, 16.676], [-3.755, -9.298, 14.747], [-5.006, -11.443, 14.747], [-6.258, -13.589, 14.747], [-1.252, -0.715, 14.747], [-2.503, -2.861, 14.747], [-3.755, -5.006, 14.747], [-5.006, -7.152, 14.747], [-6.258, -9.298, 14.747], [-7.51, -11.443, 14.747], [-8.761, -13.589, 14.747], [-3.755, -0.715, 14.747], [-5.006, -2.861, 14.747], [-6.258, -5.006, 14.747], [-7.51, -7.152, 14.747], [-8.761, -9.298, 14.747], [-10.013, -11.443, 14.747], [-3.755, -13.589, 14.747], [-6.258, -0.715, 14.747], [-7.51, -2.861, 14.747], [-8.761, -5.006, 14.747], [-2.503, -7.152, 14.747], [-2.503, -8.583, 12.684], [-3.755, -10.728, 12.684], [-5.006, -12.874, 12.684], [0.0, 0.0, 12.684], [-1.252, -2.146, 12.684], [-2.503, -4.291, 12.684], [-3.755, -6.437, 12.684], [-5.006, -8.583, 12.684], [-6.258, -10.728, 12.684], [-7.51, -12.874, 12.684], [-2.503, 0.0, 12.684], [-3.755, -2.146, 12.684], [-5.006, -4.291, 12.684], [-6.258, -6.437, 12.684], [-7.51, -8.583, 12.684], [-8.761, -10.728, 12.684], [-10.013, -12.874, 12.684], [-5.006, 0.0, 12.684], [-6.258, -2.146, 12.684], [-7.51, -4.291, 12.684], [-8.761, -6.437, 12.684], [-3.755, -9.298, 10.738], [-5.006, -11.443, 10.738], [-6.258, -13.589, 10.738], [-1.252, -0.715, 10.738], [-2.503, -2.861, 10.738], [-3.755, -5.006, 10.738], [-5.006, -7.152, 10.738], [-6.258, -9.298, 10.738], [-7.51, -11.443, 10.738], [-8.761, -13.589, 10.738], [-3.755, -0.715, 10.738], [-5.006, -2.861, 10.738], [-6.258, -5.006, 10.738], [-7.51, -7.152, 10.738], [-8.761, -9.298, 10.738], [-10.013, -11.443, 10.738], [-3.755, -13.589, 10.738], [-6.258, -0.715, 10.738], [-7.51, -2.861, 10.738], [-8.761, -5.006, 10.738], [-2.503, -7.152, 10.738], [-2.503, -8.583, 8.683], [-3.755, -10.728, 8.683], [-5.006, -12.874, 8.683], [0.0, 0.0, 8.683], [-1.252, -2.146, 8.683], [-2.503, -4.291, 8.683], [-3.755, -6.437, 8.683], [-5.006, -8.583, 8.683], [-6.258, -10.728, 8.683], [-7.51, -12.874, 8.683], [-2.503, 0.0, 8.683], [-3.755, -2.146, 8.683], [-5.006, -4.291, 8.683], [-6.258, -6.437, 8.683], [-7.51, -8.583, 8.683], [-8.761, -10.728, 8.683], [-10.013, -12.874, 8.683], [-5.006, 0.0, 8.683], [-6.258, -2.146, 8.683], [-7.51, -4.291, 8.683], [-8.761, -6.437, 8.683], [-3.755, -9.298, 6.774], [-5.006, -11.443, 6.774], [-6.258, -13.589, 6.774], [-1.252, -0.715, 6.774], [-2.503, -2.861, 6.774], [-3.755, -5.006, 6.774], [-5.006, -7.152, 6.774], [-6.258, -9.298, 6.774], [-7.51, -11.443, 6.774], [-8.761, -13.589, 6.774], [-3.755, -0.715, 6.774], [-5.006, -2.861, 6.774], [-6.258, -5.006, 6.774], [-7.51, -7.152, 6.774], [-8.761, -9.298, 6.774], [-10.013, -11.443, 6.774], [-3.755, -13.589, 6.774], [-6.258, -0.715, 6.774], [-7.51, -2.861, 6.774], [-8.761, -5.006, 6.774], [-2.503, -7.152, 6.774]]}}], "notes_on_the_results": {"notes": ["the sheet is chemically bound, by over 1 J/m², so mixed states may lie in its gap, and the barriers only say where the free sheet's edges would lie"]}, "run_times": ["starting structure from the learned potential PET-MAD, 2 runs (137 to 158 atoms): 67 to 81 s each on 16 vCPUs (AMD EPYC, Intel Xeon).", "r²SCAN+rVV10 relaxation in our DFT code, 2 runs (137 to 158 atoms): 4,028 to 5,721 s each on 60 vCPUs (AMD EPYC, Intel Xeon).", "r²SCAN+rVV10 single point in our DFT code, 2 runs (137 to 158 atoms): 1,839 to 6,924 s each on 60 vCPUs (AMD EPYC).", "r²SCAN+rVV10 single points on the whole and its two parts in our DFT code (137 atoms): 3,726 s on 60 vCPUs (Intel Xeon).", "r²SCAN+rVV10 single points on the whole and its two parts in our DFT code (158 atoms): 4,565 s on 60 vCPUs (Intel Xeon)."]}